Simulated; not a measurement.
{"material": "amorphous SiO₂/largely crystalline HfO₂ with an oxide layer of 50% Ge and 50% Mo", "family": "dipole layers between amorphous silica and largely crystalline hafnia", "design": {"dopant": "Mo", "codopant": "Ge", "share": 50}, "added_cations_1e14_per_cm2": {"Ge": 3.63, "Mo": 3.63}, "method": "Learned potentials made this structure. NEP89 quenched the two films, and PET-MAD relaxed them, and then, with every mass set to 25 u, melted the middle of the stack at 5000 K, held it at 3200 K for 4.5 ps, cooled it to 1400 K in 9 ps and then to 100 K, and relaxed it. r²SCAN at 500 eV (PAW, Γ point, dipole correction) then relaxed it for up to 12 steps, towards 0.12 eV/Å. Atoms tagged 0 stayed where the potentials put them, and those tagged 2 moved as one body. The undoped stacks' and crystalline oxides' values were calculated beforehand in the DFT code, with the same PAW files. A threshold shift is the vacuum step of a blank, which is the same stack with a layer of HfO₂, less this stack's.", "check_against_measurements": "This method missed its check: for six elements, differences between mean shifts were 0.32 V off, where 0.25 was allowed and predicting no change gives 0.44. That supports a large change's direction, and not its size. The other quantities are unchecked. No measured shift was compared for Ge. No measured shift was compared for Mo.", "limits": "There is no silicon channel, gate metal or fixed charge, and the layer was put at the interface by hand. The potentials have no explicit long-range electrostatics. PET-MAD's energies favour large dipoles more than r²SCAN's do, so it probably exaggerates differences between layers. The slab's free faces can set its gap. The melt's height is fixed by an assumed volume for each oxide, which the added thickness mostly repeats.", "note": "This is one small glass. Its step scatters from glass to glass by 0.6 to 1.2 V, depending on the layer, so only the mean of many is a prediction. A state's shares are as the DFT code divides it among the atoms, and another division would give other shares.", "zero_of_the_shifts": "The blank only adds HfO₂ to HfO₂, which should shift nothing, yet its vacuum step lies 0.26 ± 0.05 V from that of the stack with no layer, for an unknown cause. So the zero of these shifts is unsure by about that much, and those from the blank were mostly more negative than the measured ones.", "threshold_shift_of_all_cells_V": {"mean": -0.362, "standard_error": 0.067, "cells": 127, "mean_from_the_stack_with_no_layer": -0.097}, "r2SCAN": {"vacuum_step_hafnia_less_silica_eV": -0.735, "slab_gap_eV": 2.346, "highest_filled_state_shares": {"O": 0.95, "Si": 0.0, "Hf": 0.05, "Mo": 0.0, "Ge": 0.0}, "lowest_empty_state_shares": {"O": 0.39, "Si": 0.01, "Hf": 0.02, "Mo": 0.58, "Ge": 0.01}, "threshold_shift_V": -0.891, "largest_force_left_eV_per_angstrom": 0.075, "dopants": {"Ge": {"effective_coordination_number": 4.42, "oxygen_bond_angstrom": 1.785, "share_of_its_oxygens_on_Si": 0.22, "share_of_its_oxygens_on_Hf": 0.61}, "Mo": {"effective_coordination_number": 3.98, "oxygen_bond_angstrom": 1.796, "share_of_its_oxygens_on_Si": 0.17, "share_of_its_oxygens_on_Hf": 0.5}}, "Si_O_Si_bridges": 44, "oxygens_on_one_Si": 8, "O_O_bonds": 0}, "structure_from_the_learned_potentials": {"cell_angstrom": [10.5, 10.5, 30.0], "elements": "O Si O O O O O O O O O O O Si Si Si O O Si Si O O O O Si Si O Si Si O Si O Si O O O O Si O Si Si O O O Si O O O O O Si O O O O O O O Si O Si O Si O O Si Si Si Si O O O O Hf O O O Hf O O O Hf O O Hf O O Hf Hf O O Hf O O O O Hf O O O O Hf Hf O Hf O Hf Hf O Hf O O O Hf O O Hf O O Hf O O O Hf Hf O Hf O O O O Hf Hf O O Hf O O O O O Hf O O O O O O Mo O O O Mo O Ge Mo O Ge O Ge O O O O O O O Mo O O Ge O", "tags": "1001100011101111001100100000111001101100011111010110100111100001110011001211212221112211222111111221212222212112122211212211211122122112211122211111111111111111111111111111", "positions_angstrom": [[7.293, 9.9, 11.254], [8.002, 7.991, 6.098], [7.133, 3.147, 7.469], [7.857, 6.67, 9.571], [0.56, 7.036, 11.509], [8.863, 3.274, 5.561], [6.727, 7.056, 5.712], [1.797, 2.548, 8.548], [8.808, 7.976, 12.35], [10.207, 0.678, 15.362], [2.67, 8.108, 12.659], [3.029, 1.208, 6.634], [9.658, 10.485, 12.032], [5.878, 9.678, 11.978], [8.085, 3.971, 12.631], [2.741, 8.524, 14.222], [7.755, 9.486, 5.436], [6.931, 1.698, 5.212], [2.161, 7.369, 11.308], [1.104, 0.822, 14.588], [6.109, 5.636, 7.844], [7.339, 0.576, 7.573], [1.116, 4.255, 9.956], [2.779, 5.827, 8.45], [5.842, 5.8, 6.257], [6.678, 1.872, 8.34], [9.803, 2.257, 8.017], [6.895, 0.259, 6.014], [4.2, 8.895, 9.595], [10.226, 6.548, 14.032], [9.774, 6.668, 12.482], [10.271, 7.116, 8.229], [10.006, 3.238, 6.698], [4.391, 0.719, 16.124], [5.931, 5.334, 10.359], [5.298, 10.439, 6.016], [4.017, 3.776, 10.215], [5.694, 3.768, 10.606], [10.113, 4.796, 7.144], [2.876, 5.554, 6.85], [8.895, 7.682, 8.888], [6.565, 2.561, 9.845], [6.543, 3.699, 12.062], [4.734, 9.837, 10.843], [8.787, 9.288, 11.395], [8.955, 2.62, 12.343], [8.03, 8.326, 7.683], [2.842, 5.922, 11.066], [1.516, 6.285, 6.265], [5.882, 8.174, 12.582], [10.115, 1.537, 12.053], [4.183, 9.732, 8.182], [5.779, 0.262, 13.257], [0.881, 2.665, 6.049], [4.234, 6.1, 6.126], [9.311, 8.849, 9.931], [1.982, 9.959, 14.428], [2.732, 8.325, 10.08], [2.713, 4.839, 9.864], [3.01, 3.944, 6.657], [10.464, 6.344, 6.806], [6.355, 4.455, 5.442], [4.367, 0.51, 7.22], [8.933, 5.298, 12.095], [0.127, 1.868, 10.552], [6.276, 6.412, 9.255], [2.219, 2.569, 6.968], [7.271, 3.165, 5.856], [0.443, 2.82, 9.317], [5.308, 7.707, 9.381], [9.401, 7.14, 5.799], [5.075, 1.674, 8.122], [7.101, 9.996, 20.522], [9.107, 10.047, 24.36], [10.412, 2.992, 16.978], [1.546, 9.535, 20.017], [5.607, 8.584, 22.966], [9.052, 6.031, 20.535], [2.107, 0.806, 22.78], [2.108, 3.332, 22.968], [7.358, 0.84, 24.736], [6.789, 4.634, 15.623], [1.953, 4.265, 19.542], [7.338, 8.978, 17.861], [7.356, 7.465, 23.256], [3.856, 6.091, 24.727], [9.263, 9.031, 19.81], [3.821, 3.477, 19.409], [2.108, 10.049, 24.361], [3.858, 8.899, 24.787], [9.105, 0.801, 22.777], [5.49, 0.744, 20.569], [10.268, 6.412, 18.782], [2.154, 7.328, 15.118], [7.4, 1.956, 21.084], [7.473, 7.34, 21.156], [7.24, 3.395, 19.412], [3.858, 0.841, 24.731], [2.108, 8.582, 22.969], [5.945, 6.447, 16.933], [5.608, 6.058, 22.775], [2.143, 5.914, 20.615], [3.857, 2.216, 23.26], [9.107, 3.327, 22.971], [5.607, 4.8, 24.356], [7.354, 3.651, 24.786], [3.856, 7.467, 23.258], [9.573, 4.826, 17.672], [7.356, 8.899, 24.783], [3.704, 8.616, 19.561], [2.735, 9.316, 17.689], [0.358, 3.648, 24.786], [3.943, 4.812, 20.946], [5.608, 10.05, 24.36], [9.109, 8.578, 22.968], [0.354, 6.089, 24.736], [8.981, 0.595, 20.57], [3.757, 7.258, 21.15], [9.111, 6.05, 22.775], [2.133, 0.778, 20.663], [2.102, 6.055, 22.777], [3.858, 3.65, 24.786], [5.579, 2.193, 19.181], [0.503, 8.368, 18.637], [0.357, 7.462, 23.261], [4.297, 8.621, 14.692], [5.598, 5.979, 20.62], [3.864, 10.051, 20.995], [0.358, 8.898, 24.788], [7.357, 6.092, 24.728], [4.925, 10.213, 18.735], [2.107, 4.799, 24.359], [7.356, 2.214, 23.262], [0.349, 6.847, 21.18], [7.865, 6.767, 18.797], [0.358, 2.213, 23.26], [5.607, 3.333, 22.966], [3.792, 2.114, 21.085], [7.266, 4.805, 20.888], [0.286, 1.523, 21.028], [5.61, 0.807, 22.779], [9.107, 4.798, 24.36], [0.355, 0.838, 24.732], [7.937, 0.889, 16.532], [2.321, 4.244, 14.652], [8.471, 6.05, 16.27], [7.012, 8.259, 15.279], [5.593, 7.78, 19.53], [1.84, 3.626, 16.132], [0.711, 5.29, 16.395], [3.672, 1.91, 13.65], [3.234, 3.775, 17.172], [4.98, 1.385, 14.534], [2.26, 7.209, 19.05], [5.693, 7.642, 14.227], [9.492, 1.196, 17.101], [8.73, 1.697, 18.898], [0.539, 6.876, 15.535], [10.44, 8.033, 16.659], [7.403, 8.443, 19.66], [2.807, 1.518, 18.721], [5.513, 4.666, 19.027], [9.241, 4.238, 19.548], [5.793, 5.932, 14.41], [5.789, 2.868, 15.07], [10.369, 10.391, 17.893], [7.675, 3.928, 17.389], [7.361, 7.427, 16.919], [0.808, 1.564, 13.167], [8.024, 4.129, 14.243], [3.625, 0.307, 17.697], [1.917, 1.821, 15.636]]}, "structure_after_r2SCAN": {"cell_angstrom": [10.5, 10.5, 30.0], "elements": "O Si O O O O O O O O O O O Si Si Si O O Si Si O O O O Si Si O Si Si O Si O Si O O O O Si O Si Si O O O Si O O O O O Si O O O O O O O Si O Si O Si O O Si Si Si Si O O O O Hf O O O Hf O O O Hf O O Hf O O Hf Hf O O Hf O O O O Hf O O O O Hf Hf O Hf O Hf Hf O Hf O O O Hf O O Hf O O Hf O O O Hf Hf O Hf O O O O Hf Hf O O Hf O O O O O Hf O O O O O O Mo O O O Mo O Ge Mo O Ge O Ge O O O O O O O Mo O O Ge O", "tags": "1001100011101111001100100000111001101100011111010110100111100001110011001211212221112211222111111221212222212112122211212211211122122112211122211111111111111111111111111111", "positions_angstrom": [[7.126, 9.818, 11.158], [8.002, 7.991, 6.098], [7.133, 3.147, 7.469], [7.818, 6.703, 9.571], [0.343, 6.908, 11.31], [8.863, 3.274, 5.561], [6.727, 7.056, 5.712], [1.797, 2.548, 8.548], [8.64, 7.91, 12.234], [9.723, 0.586, 15.091], [2.311, 8.029, 12.586], [3.029, 1.208, 6.634], [9.467, 10.463, 11.977], [5.693, 9.631, 11.861], [7.882, 3.905, 12.547], [2.356, 8.396, 14.16], [7.755, 9.486, 5.436], [6.931, 1.698, 5.212], [1.95, 7.302, 11.2], [0.711, 0.674, 14.493], [6.109, 5.636, 7.844], [7.339, 0.576, 7.573], [1.044, 4.245, 9.904], [2.779, 5.827, 8.45], [5.842, 5.8, 6.257], [6.678, 1.872, 8.34], [9.803, 2.257, 8.017], [6.895, 0.259, 6.014], [4.088, 8.853, 9.555], [9.981, 6.366, 13.841], [9.559, 6.559, 12.302], [10.271, 7.116, 8.229], [10.006, 3.238, 6.698], [3.979, 0.646, 15.884], [5.893, 5.304, 10.329], [5.298, 10.439, 6.016], [3.943, 3.76, 10.167], [5.597, 3.745, 10.556], [10.113, 4.796, 7.144], [2.876, 5.554, 6.85], [8.895, 7.682, 8.888], [6.543, 2.565, 9.829], [6.328, 3.615, 12.04], [4.553, 9.877, 10.75], [8.634, 9.254, 11.334], [8.756, 2.564, 12.263], [8.03, 8.326, 7.683], [2.719, 5.886, 11.047], [1.516, 6.285, 6.265], [5.56, 8.095, 12.341], [9.936, 1.507, 11.985], [4.183, 9.732, 8.182], [5.581, 0.16, 13.155], [0.881, 2.665, 6.049], [4.234, 6.1, 6.126], [9.271, 8.883, 9.896], [1.557, 9.804, 14.33], [2.611, 8.266, 10.01], [2.645, 4.817, 9.835], [3.01, 3.944, 6.657], [10.464, 6.344, 6.806], [6.355, 4.455, 5.442], [4.367, 0.51, 7.22], [8.691, 5.209, 11.923], [0.032, 1.863, 10.521], [6.238, 6.416, 9.258], [2.219, 2.569, 6.968], [7.271, 3.165, 5.856], [0.415, 2.797, 9.295], [5.226, 7.681, 9.374], [9.401, 7.14, 5.799], [5.075, 1.674, 8.122], [6.266, 9.927, 20.176], [8.251, 9.949, 23.981], [9.848, 2.808, 16.69], [0.774, 9.487, 19.59], [4.751, 8.485, 22.588], [8.217, 5.939, 20.217], [1.251, 0.708, 22.401], [1.252, 3.234, 22.589], [6.502, 0.742, 24.357], [6.328, 4.58, 15.331], [1.13, 4.2, 19.044], [6.612, 8.895, 17.515], [6.5, 7.367, 22.877], [3.0, 5.993, 24.349], [8.442, 8.989, 19.532], [3.043, 3.42, 19.012], [1.252, 9.95, 23.982], [3.002, 8.801, 24.409], [8.249, 0.703, 22.398], [4.669, 0.692, 20.206], [9.542, 6.234, 18.528], [1.763, 7.206, 15.067], [6.582, 1.878, 20.69], [6.61, 7.26, 20.803], [6.443, 3.336, 19.066], [3.002, 0.743, 24.352], [1.252, 8.484, 22.59], [5.419, 6.357, 16.52], [4.752, 5.96, 22.396], [1.292, 5.847, 20.192], [3.001, 2.118, 22.882], [8.251, 3.228, 22.593], [4.752, 4.702, 23.978], [6.498, 3.553, 24.407], [3.0, 7.369, 22.879], [9.016, 4.593, 17.474], [6.5, 8.801, 24.404], [2.905, 8.575, 19.168], [2.088, 9.285, 17.256], [-0.497, 3.55, 24.407], [3.083, 4.756, 20.527], [4.752, 9.952, 23.981], [8.253, 8.48, 22.589], [-0.501, 5.991, 24.357], [8.158, 0.513, 20.216], [2.91, 7.188, 20.75], [8.255, 5.952, 22.396], [1.324, 0.723, 20.288], [1.246, 5.957, 22.399], [3.002, 3.552, 24.407], [4.784, 2.147, 18.811], [-0.342, 8.243, 18.416], [-0.499, 7.363, 22.883], [3.936, 8.492, 14.547], [4.757, 5.92, 20.246], [3.031, 9.993, 20.619], [-0.498, 8.8, 24.409], [6.501, 5.994, 24.349], [4.188, 10.168, 18.419], [1.251, 4.701, 23.98], [6.5, 2.116, 22.883], [-0.473, 6.863, 20.798], [7.185, 6.765, 18.515], [-0.498, 2.115, 22.881], [4.751, 3.235, 22.587], [2.959, 2.054, 20.706], [6.428, 4.746, 20.528], [-0.542, 1.432, 20.648], [4.754, 0.709, 22.4], [8.252, 4.7, 23.981], [-0.501, 0.74, 24.353], [7.295, 0.806, 15.987], [1.536, 3.965, 14.368], [7.975, 5.924, 16.115], [6.664, 8.124, 14.922], [4.793, 7.701, 19.137], [1.239, 3.466, 15.933], [0.199, 5.154, 16.26], [3.364, 1.737, 13.419], [2.722, 3.738, 16.818], [4.669, 1.282, 14.347], [1.459, 7.158, 18.653], [5.286, 7.522, 13.95], [8.791, 1.052, 16.741], [7.976, 1.57, 18.474], [0.127, 6.736, 15.404], [9.838, 7.888, 16.406], [6.573, 8.382, 19.322], [2.064, 1.467, 18.343], [4.741, 4.621, 18.655], [8.472, 4.104, 19.332], [5.359, 5.807, 14.029], [5.395, 2.822, 14.827], [9.514, 10.17, 17.526], [7.062, 3.821, 17.114], [6.836, 7.344, 16.601], [0.605, 1.514, 13.104], [7.779, 4.093, 14.147], [2.935, 0.284, 17.32], [1.496, 1.6, 15.605]]}, "run_times": ["melt and quench of 2 cells with the learned potential PET-MAD, 64 runs (172 atoms): 2,213 to 8,244 s each on 4 vCPUs (AMD EPYC, Intel Xeon).", "r²SCAN relaxation, 128 runs (172 atoms): 115 to 1,035 s each on 16 vCPUs (AMD EPYC, Intel Xeon).", "HSE06 single point, 4 runs (172 atoms): 483 to 725 s each on 16 vCPUs (AMD EPYC, Intel Xeon)."]}